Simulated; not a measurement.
{"formula": "Mg4RuIrGe2", "space_group": "P-6m2", "property": "phonon-limited electrical resistivity", "method": {"name": "Harmonic phonons and their coupling to the electrons by linear response in PBEsol, with spin–orbit coupling, and then the Boltzmann equation, whose result our own script scales to the converged plasma energy", "program": "dft", "known_error": "In our tests on 16 heavy metals it gave 0.6 to 1.3 times the measured resistivities, and typically 0.85 times."}, "notes": ["The mesh of phonons stands for a supercell 13 Å wide. The electrons' smearing of 0.4 eV, with which the phonons were calculated, can hide a weak charge-density wave. For the sums over the Fermi surface, the phonons and their coupling were interpolated onto a much denser mesh.", "The resistivity that is given without an axis is the inverse of the conductivity's mean over directions, the mean free path is a mean too, and the plasma energy a root mean square.", "In our tests on 19 superconductors, which were without spin–orbit coupling, λ in PBEsol missed the value inferred from experiment by a factor of 1.4 on average.", "It's in PBEsol since we don't run r²SCAN's linear response with spin–orbit coupling."], "caution": "Some of these results are doubtful; see the notes after them.", "values": {"resistivity_300K_microohm_cm": 30, "resistivity_by_axis_300K_microohm_cm": {"a": 23, "c": 94}, "resistivity_rise_300K_percent_per_K": 0.36, "resistivity_77K_microohm_cm": 5.5, "resistivity_of_8nm_wire_along_best_of_three_axes_300K_microohm_cm": 32, "current_weighted_mean_free_path_300K_nm": 5.0, "drude_lifetime_300K_fs": 7.2, "electronic_thermal_conductivity_by_wiedemann_franz_300K_W_per_m_K": 24, "plasma_energy_eV": 4.7, "plasma_energy_by_axis_eV": {"a": 5.6, "c": 2.4}, "root_mean_square_fermi_speed_1e6_m_per_s": 0.5, "states_of_both_spins_at_fermi_level_per_eV_per_atom": 0.59, "electron_phonon_coupling_lambda": 0.55, "transport_electron_phonon_coupling": 0.66, "phonon_energy_below_which_half_of_the_transport_coupling_lies_meV": 10, "phonon_energy_below_which_half_of_the_resistivity_at_77K_lies_meV": 9.6}, "structure": {"cell": {"a": 4.255, "c": 8.87}, "sites": [["Mg", "2g", 0, 0, 0.3325], ["Mg", "2h", "1/3", "2/3", 0.1685], ["Ru", "1a", 0, 0, 0], ["Ir", "1d", "1/3", "2/3", 0.5], ["Ge", "1e", "2/3", "1/3", 0], ["Ge", "1f", "2/3", "1/3", 0.5]], "relaxed_in": "r²SCAN", "starting_structure": "a calculated one from the Open Quantum Materials Database"}, "ground_state": {"method": "r²SCAN", "program": "dft", "energy_above_hull_meV_per_atom": 27, "magnetic_order": "none"}, "notes_on_the_results": {"notes": ["The values aren't for the structure given, but for the one to which it relaxes again in PBEsol without spin–orbit coupling, where its volume is 0.9% smaller.", "The density of states is averaged over much less than 0.1 eV, and a mean over that range differs from it.", "In μΩ cm, the resistivity is 1207 times the transport coupling, λ_tr, over the square of the plasma energy in eV, times 0.96 for how fully 300 K excites the phonons, and times 0.89 for the rest: the current favours the states that scatter least, and the bands change within kT of the Fermi level. The rise with temperature and the value at 77 K are by Ziman's formula, which at 77 K lay 10 to 80% above the full Boltzmann equation in our tests.", "The wire is a square one along a, the best of three directions at right angles, whose walls scatter every electron diffusely. Wires in other directions may differ: in our two tests on cubic metals, they gave up to 7% more in NiAl, and about twice as much in ReO₃.", "The mean free path isn't scaled to the converged plasma energy, and its convergence with the mesh for the Fermi surface wasn't checked. With an eighth of the points on the mesh for the Fermi surface, the resistivity comes out within 1%, and the wire's differs by under 1%. The density of states on the mesh for the Fermi surface is 4% above the converged one, so λ is probably about as much too high. The figure that is given for the states at the Fermi level is the converged one, and not the mesh's. The phonons' own mesh wasn't refined. At q = (0.5, 0, 0) and q = (0.5, 0, 0.5) in the reciprocal axes of the cell that is given, where a distortion would double the primitive cell, the phonons are merely interpolated, so an instability there could be missed."]}, "run_times": {"this_property": ["PBEsol single point, 2 runs (8 atoms): 7 s (81 k-points) and 14 s (864 k-points) on 4 vCPUs (Intel Xeon).", "PBEsol relaxation, 2 runs (8 atoms, 5 steps): 16 s (405 k-points) and 21 s (864 k-points) on 4 vCPUs (Intel Xeon).", "PBEsol+SOC DFPT electron–phonon coupling with its ground state, Boltzmann resistivity and Eliashberg equations (8 atoms, 486 k-points, 18-point q-mesh, 9,216-point fine k- and q-mesh): 45 min on 60 vCPUs (Intel Xeon).", "Together these used 45 vCPU-hours."]}}